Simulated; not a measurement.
{"formula": "CeSb2", "space_group": "Cmce", "property": "surface energy and work function", "of": {"face": "(1 1 1)", "termination": "Sb, with Sb at 0.23 Å and Sb at 0.54 Å beneath it as cut"}, "method": {"name": "r²SCAN+rVV10 on a slab", "program": "dft", "known_error": "In our r²SCAN tests on four faces of Fe and Ni, work functions were 0.25 to 1.0 eV too low, and Fe's mean surface energy matched measurement; other magnets' are untested."}, "notes": ["The slab was started in the crystal's magnetic order, and no other was tried at the face.", "Its f electrons can settle in other orbitals than the crystal's, which isn't checked directly. In our tests that moved a metal's surface energy by about 0.1 J/m², and made an oxide's far too high.", "The surface stress is rough: in our test on one face of a metal, it went from 0.8 to 1.9 N/m with the mesh and the thickness.", "The moments are sizes, for each element's outermost atoms, however deep those lie. Each is within a sphere whose radius is about 0.4 of its atom's shortest bond, so a change in that bond at the face changes the value by that alone.", "The cut breaks 14.6 Ce–Sb (3.17 to 3.40 Å) and 7.3 Sb–Sb (2.84 to 3.14 Å) bonds per nm², for the two new faces together.", "The slab is bare and stoichiometric. A learned potential (PET-OMat) chose its cut and starting positions, from which r²SCAN+rVV10 relaxed it, with its middle held. A reconstruction may have been missed, and no other thickness was tried.", "The values leave out spin–orbit coupling.", "The remaining notes are on the crystal's structure and ground state.", "r²SCAN leaves the 4f electron of trivalent Ce at the Fermi level, which can make an insulator a metal. A partly filled 4f shell has several states in r²SCAN, and a calculation can end in one that is up to 0.1 eV per atom above the lowest.", "r²SCAN+rVV10 can give a metal moments that are too large, or that the real one lacks, and can choose the wrong order."], "caution": "Some of these results are doubtful; see the notes after them.", "structure": {"cell": {"a": 6.28, "b": 6.157, "c": 18.177}, "sites": [["Ce", "8f", 0, 0.1376, 0.1103], ["Sb", "8e", 0.25, 0.3746, 0.25], ["Sb", "8f", 0, 0.133, 0.4362]], "relaxed_in": "r²SCAN+rVV10", "starting_structure": "a calculated one from the Materials Project", "slab": {"atoms": 72, "thickness_A": 12.8, "surface_cell": {"a": 8.79, "b": 18.7, "gamma": 89.7}}}, "values": {"surface_energy_J_per_m2": 0.9, "work_function_eV": 3.99, "tensile_surface_stress_averaged_over_directions_N_per_m": -0.1, "outer_atoms_move_out_from_slab_middle_A": {"Sb": -0.68}, "moment_within_spheres_of_topmost_atoms_μB": {"Ce": 0.99}, "their_moment_within_spheres_in_the_crystal_μB": {"Ce": 0.88}}, "ground_state": {"method": "r²SCAN+rVV10", "program": "dft", "energy_above_hull_meV_per_atom": 0, "magnetic_order": "ferromagnetic", "kind_of_order_is_decided_in_this_method": false}, "notes_on_the_results": {"notes": ["Those differ slightly, which adds to the error of any difference between the runs, and can by itself fail a check.", "Relaxing forms new Sb–Sb bonds of 2.91 Å in place of severed ones.", "It moves Sb atoms by up to 1.3 Å, so the values are of a face that has rearranged, and may no longer end as it was cut.", "Another cut of this face gives 0.96 J/m².", "The remaining notes are on the crystal's structure and ground state.", "Only estimates put some other structures of this formula higher, so one may still be lower. They rest partly on a stored DFT result in the DFT code's r²SCAN, shifted by a fit to the scale of the DFT code's r²SCAN+rVV10, and partly on structures that a learned potential relaxed, and DFT didn't.", "The magnetic order is undecided, since the lowest states are too close to rank with confidence.", "A distortion to a lower symmetry shifts atoms by up to 0.01 Å, which is averaged out in the structure that is given."]}, "run_times": {"this_property": ["The learned potential PET-OMat, first guess at the structure, which DFT may not use (24 atoms): 9 s on 4 vCPUs (AMD EPYC).", "The learned potential PET-OMat, screening and relaxations of candidate slabs, 3 runs (at most 96 atoms): from 74 s (1 face) to 4.6 min (14 faces) on 16 vCPUs, summing to 7.8 min.", "r²SCAN+rVV10 relaxation in a fixed cell, 2 runs (spin-polarised, cell with vacuum): 3.8 min (24 atoms, 45 k-points, 5 steps) and 32 min (48 atoms, 18 k-points, 8 steps) on 16 vCPUs (AMD EPYC).", "r²SCAN+rVV10 relaxation in a fixed cell, 2 runs (72 atoms, 10 k-points, spin-polarised, cell with vacuum): 23 min (8 steps) and 31 min (13 steps) on 32 vCPUs (AMD EPYC).", "r²SCAN+rVV10 single point, with its SCF unconverged, 2 runs (24 atoms, spin-polarised): 68 min (91 k-points, cell with vacuum) and 96 min (312 k-points) on 16 vCPUs.", "r²SCAN+rVV10 single point, 2 runs (24 atoms, spin-polarised): 96 min (91 k-points, cell with vacuum) and 1.8 h (312 k-points) on 32 vCPUs.", "r²SCAN+rVV10 single point, 2 runs (spin-polarised): 5.2 min (24 atoms, 364 k-points) and 18 min (48 atoms, 39 k-points, cell with vacuum) on 16 vCPUs (AMD EPYC).", "r²SCAN+rVV10 single point, 3 runs (spin-polarised): from 4.0 min (24 atoms, 336 k-points) to 18 min (72 atoms, 21 k-points, cell with vacuum) on 32 vCPUs, summing to 34 min.", "r²SCAN+rVV10 relaxation in a fixed cell, with its SCF unconverged, 2 runs (48 atoms, 18 k-points, spin-polarised, cell with vacuum): 2.2 to 3.2 h each on 16 vCPUs (AMD EPYC).", "r²SCAN+rVV10 relaxation in a fixed cell, out of memory (48 atoms, 18 k-points, spin-polarised, cell with vacuum): 3 s on 32 vCPUs (AMD EPYC).", "Together these used 305 vCPU-hours.", "These runs were for 5 cuts of its faces together."]}}